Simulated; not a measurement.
{"formula": "InI", "space_group": "Cmcm", "property": "relaxed structure and ground state", "method": {"name": "PBE+D3", "program": "dft", "in_general": "The crystal is relaxed with density functional theory in a plane-wave PAW code, using PBE+D3, with spin. That is PBE, a GGA functional, with the D3(BJ) correction for dispersion forces. DFT starts from a learned potential's guess (PET-MAD or PET-OMat) where that lies near the starting structure, and from the starting structure too where the guess goes far. A few collinear magnetic orders are tried wherever a moment survives, and the relaxation keeps the starting symmetry unless such an order lowers it. All this is at 0 K, for perfectly ordered crystals, without zero-point energy, spin–orbit coupling or a Hubbard U.", "caveats": ["Spin–orbit coupling, which is left out, may narrow this gap. In our tests on 207 iodides, pooled over methods from PBE and r²SCAN to hybrids and G₀W₀, it took 0.2 eV off the gap in the median, and up to 0.5."]}, "structure": {"cell": {"a": 4.774, "b": 12.63, "c": 4.756}, "sites": [["In", "4c", 0, 0.0992, 0.25], ["I", "4c", 0, 0.3551, 0.25]], "relaxed_in": "PBE+D3", "starting_structure": "a measured one from the Crystallography Open Database", "before_relaxation": {"space_group": "Cmcm", "cell": {"a": 4.763, "b": 12.781, "c": 4.909}, "sites": [["In", "4c", 0, 0.1014, 0.25], ["I", "4c", 0, 0.3557, 0.25]]}}, "values": {"volume_Å3_per_atom": 35.85, "density_g_per_cm3": 5.6, "formation_energy_eV_per_atom": -0.465, "band_gap_eV": 1.1, "least_direct_gap_eV": 1.12, "magnetic_order": "none"}, "measured": ["Measured at an unlisted temperature: a = 4.763 Å, b = 12.781 Å and c = 4.909 Å (Meyer and Staffel, Zeitschrift für anorganische und allgemeine Chemie 574, 114, 1989; COD 1541230). The relaxed volume is 4.0% smaller. In the measured cell, the relaxed fractional coordinates put every atom within 0.03 Å of its measured place."], "notes_on_the_results": {"notes": ["Relaxed InI: space group Cmcm, 4 atoms in the primitive cell, 35.85 Å³ per atom, 5.60 g/cm³", "Neighbours: In has 5 I (1 at 3.23 and 4 at 3.42 Å) and 2 In at 3.45 Å [2 more I at 3.90 Å]. I has 5 In (1 at 3.23 and 4 at 3.42 Å).", "Formation energy: −0.465 eV per atom, from fcc In (space group Fm-3m, not its usual form) and solid I₂ (space group Cmce).", "Magnetism: no moments survive from a start with parallel spins.", "Band gap (PBE+D3): 1.10 eV, indirect, from a point near k = (0.41, 1, 0) to a point near k = (0, 1, 0.32). The least direct gap is 1.12 eV, at a point near k = (0, 1, 0.32). Spin–orbit coupling, which is left out, may narrow this gap. In our tests on 207 iodides, pooled over methods from PBE and r²SCAN to hybrids and G₀W₀, it took 0.2 eV off the gap in the median, and up to 0.5. Here k is in the reciprocal axes of the conventional cell."]}, "run_times": {"this_calculation": ["PBE+D3 single point (4 atoms, 75 k-points, spin-polarised): 5 s on 4 vCPUs (Intel Xeon).", "PBE+D3 relaxation, 2 runs (4 atoms): 11 s (75 k-points, 8 steps) and 24 s (256 k-points, 6 steps) on 4 vCPUs (Intel Xeon).", "PBE+D3 single point with band energies, 3 runs (4 atoms, 75 k-points): from 2 s (bands at 8 k-points) to 6 s (bands at 98 k-points) on 4 vCPUs (Intel Xeon), summing to 11 s.", "s-dftd3, D3 dispersion energies at several volumes (4 atoms): 1 s on 4 vCPUs (AMD EPYC).", "Together these used 3.5 vCPU-minutes."]}}